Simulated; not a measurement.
{"material": "amorphous Sm₀.₈Zr₀.₂O₁.₁₆N₀.₂₉ on 4H-SiC", "family": "amorphous insulators on GaN and silicon carbide", "design": {"channel": "4H-SiC", "host": "Sm", "guest": "Zr", "share": 0.2, "nitrogen": 0.2}, "what": "one periodic stack of amorphous Sm₀.₈Zr₀.₂O₁.₁₆N₀.₂₉ and 4H-SiC(0001), with two interfaces", "formula": "Sm28Zr7C120H24N12O50Si120", "method": "Quenched from the melt with the learned potential PET-MAD, and partly relaxed in r²SCAN (our DFT code) with the channel's inner planes held. The barriers use this stack's line-up, HSE06 edges for the channel, and dielectric-dependent PBE0 edges for the vibrating glass. The channel is two mirrored halves, whose backs are capped with hydrogen and face each other across a gap.", "check_against_measurements": {"summary": "Barriers for holes were compared with 18 photoemission values from three groups, mostly of simple oxides on GaN. A change of insulator within one group's values was 0.63 eV off, against 1.03 eV for predicting no change, but among the metal oxides alone it was hardly better than predicting no change. Barriers for electrons failed the same check (1.6 eV off, no better than no change), and oxynitrides, the interface's own dipole and the other properties are unchecked.", "properties": {"barrier for holes": {"bar": "missed, with an error in a change of 0.63 eV, where 0.5 was allowed and predicting no change gives 1.03", "least_change_taken_as_resolved": "0.65 eV"}}, "failed": {"barrier for electrons": "an error in a change of 1.63 eV, against a bar of 0.50 and 1.60 for predicting no change"}}, "known_limit": "Against 12 measured cases on GaN and SiC, ten of this method's conduction edges were within about 0.8 eV, as often high as low. MgO's was about 3 eV too low, and that of an oxide of Al and Ti 1.5 eV too high. So a change in the barrier for electrons between insulators was no better than predicting none. Where our DFT code holds a lanthanide's 4f shell in the core, it uses pslibrary's PAW files with an added f projector. That projector was set by agreement with VASP, so a repeat in VASP isn't wholly independent.", "caveats": ["The learned potential treated Sm as Y. DFT has Sm with its 4f shell in the core, so the edges leave out any 4f levels.", "By our own rule, a cell is partly crystallised if its cations' strongest Bragg peak is over half a perfect crystal's. Glassy ones have 0.15 to 0.4 of it, and some lie between.", "The hybrid's gaps of these glasses can miss those of real films by about 2 eV either way. Silica's is 9.9 eV against a measured 8.9 (Afanas'ev and Stesmans, 2000), and MgO's barriers on GaN are 2.3 eV for holes and 0.1 for electrons, against a measured 1.2 and 2.8 (Supardan and colleagues, 2019)."], "quench_ps": 13.8, "partly_crystallised": false, "strongest_bragg_peak_of_the_cations": 0.241, "barriers_ev": {"electrons": -0.113, "holes": 1.046}, "r2scan_gap_at_one_k_point_ev": 2.068, "largest_force_left_ev_angstrom": 0.064, "structure_from_learned_potential": {"lattice_angstrom": [[9.228, 5.328, 0.0], [-9.228, 5.328, 0.0], [0.0, 0.0, 44.708]], "sites_fractional": [["Si", 0.0007, 0.503, 0.6145], ["Si", 0.1683, 0.8371, 0.6122], ["Si", 0.0046, 0.006, 0.6116], ["Si", 0.168, 0.3345, 0.614], ["Si", 0.3356, 0.6715, 0.613], ["Si", 0.3394, 0.1719, 0.6113], ["Si", 0.5031, 0.5028, 0.6135], ["Si", 0.6724, 0.8381, 0.6133], ["Si", 0.5025, 0.0032, 0.614], ["Si", 0.6691, 0.3361, 0.6122], ["Si", 0.8341, 0.6672, 0.6133], ["Si", 0.8344, 0.1698, 0.6121], ["C", 0.1675, 0.6687, 0.5995], ["C", 0.3362, 0.0027, 0.5987], ["C", 0.1714, 0.1711, 0.5983], ["C", 0.3358, 0.5029, 0.6], ["C", 0.5038, 0.8368, 0.5996], ["C", 0.5041, 0.3388, 0.5984], ["C", 0.6682, 0.669, 0.5995], ["C", 0.8361, 0.0037, 0.5985], ["C", 0.6672, 0.1687, 0.5988], ["C", 0.8357, 0.5024, 0.599], ["C", 1.0, 0.8352, 0.599], ["C", 0.0024, 0.3371, 0.5996], ["Si", 0.1665, 0.6666, 0.5569], ["Si", 0.3339, 0.0002, 0.5566], ["Si", 0.1674, 0.1676, 0.5564], ["Si", 0.3337, 0.5004, 0.5571], ["Si", 0.5007, 0.834, 0.557], ["Si", 0.5007, 0.3346, 0.5563], ["Si", 0.6667, 0.6669, 0.5569], ["Si", 0.8335, 0.0004, 0.5564], ["Si", 0.6664, 0.1668, 0.5566], ["Si", 0.834, 0.5004, 0.5567], ["Si", 0.9997, 0.8333, 0.5566], ["Si", 0.0006, 0.3343, 0.557], ["C", 0.1667, 0.5, 0.5427], ["C", 0.3333, 0.8333, 0.5427], ["C", 0.1667, 1.0, 0.5427], ["C", 0.3333, 0.3333, 0.5427], ["C", 0.5, 0.6667, 0.5427], ["C", 0.5, 0.1667, 0.5427], ["C", 0.6667, 0.5, 0.5427], ["C", 0.8333, 0.8333, 0.5427], ["C", 0.6667, 1.0, 0.5427], ["C", 0.8333, 0.3333, 0.5427], ["C", 0.0, 0.6667, 0.5427], ["C", 0.0, 0.1667, 0.5427], ["Si", 0.1667, 0.5, 0.5003], ["Si", 0.3333, 0.8333, 0.5003], ["Si", 0.1667, 1.0, 0.5003], ["Si", 0.3333, 0.3333, 0.5003], ["Si", 0.5, 0.6667, 0.5003], ["Si", 0.5, 0.1667, 0.5003], ["Si", 0.6667, 0.5, 0.5003], ["Si", 0.8333, 0.8333, 0.5003], ["Si", 0.6667, 1.0, 0.5003], ["Si", 0.8333, 0.3333, 0.5003], ["Si", 0.0, 0.6667, 0.5003], ["Si", 0.0, 0.1667, 0.5003], ["C", 0.1667, 0.6667, 0.4862], ["C", 0.3333, 0.0, 0.4862], ["C", 0.1667, 0.1667, 0.4862], ["C", 0.3333, 0.5, 0.4862], ["C", 0.5, 0.8333, 0.4862], ["C", 0.5, 0.3333, 0.4862], ["C", 0.6667, 0.6667, 0.4862], ["C", 0.8333, 0.0, 0.4862], ["C", 0.6667, 0.1667, 0.4862], ["C", 0.8333, 0.5, 0.4862], ["C", 0.0, 0.8333, 0.4862], ["C", 0.0, 0.3333, 0.4862], ["Si", 0.1667, 0.6667, 0.444], ["Si", 0.3333, 0.0, 0.444], ["Si", 0.1667, 0.1667, 0.444], ["Si", 0.3333, 0.5, 0.444], ["Si", 0.5, 0.8333, 0.444], ["Si", 0.5, 0.3333, 0.444], ["Si", 0.6667, 0.6667, 0.444], ["Si", 0.8333, 0.0, 0.444], ["Si", 0.6667, 0.1667, 0.444], ["Si", 0.8333, 0.5, 0.444], ["Si", 0.0, 0.8333, 0.444], ["Si", 0.0, 0.3333, 0.444], ["C", 1.0, 0.5, 0.43], ["C", 0.1667, 0.8333, 0.43], ["C", 0.0, 0.0, 0.43], ["C", 0.1667, 0.3333, 0.43], ["C", 0.3333, 0.6667, 0.43], ["C", 0.3333, 0.1667, 0.43], ["C", 0.5, 0.5, 0.43], ["C", 0.6667, 0.8333, 0.43], ["C", 0.5, 1.0, 0.43], ["C", 0.6667, 0.3333, 0.43], ["C", 0.8333, 0.6667, 0.43], ["C", 0.8333, 0.1667, 0.43], ["Si", 1.0, 0.5, 0.3877], ["Si", 0.1667, 0.8333, 0.3877], ["Si", 0.0, 0.0, 0.3877], ["Si", 0.1667, 0.3333, 0.3877], ["Si", 0.3333, 0.6667, 0.3877], ["Si", 0.3333, 0.1667, 0.3877], ["Si", 0.5, 0.5, 0.3877], ["Si", 0.6667, 0.8333, 0.3877], ["Si", 0.5, 1.0, 0.3877], ["Si", 0.6667, 0.3333, 0.3877], ["Si", 0.8333, 0.6667, 0.3877], ["Si", 0.8333, 0.1667, 0.3877], ["C", 0.1667, 0.6667, 0.3736], ["C", 0.3333, 0.0, 0.3736], ["C", 0.1667, 0.1667, 0.3736], ["C", 0.3333, 0.5, 0.3736], ["C", 0.5, 0.8333, 0.3736], ["C", 0.5, 0.3333, 0.3736], ["C", 0.6667, 0.6667, 0.3736], ["C", 0.8333, 0.0, 0.3736], ["C", 0.6667, 0.1667, 0.3736], ["C", 0.8333, 0.5, 0.3736], ["C", 0.0, 0.8333, 0.3736], ["C", 0.0, 0.3333, 0.3736], ["H", 0.1667, 0.6667, 0.3496], ["H", 0.3333, 0.0, 0.3496], ["H", 0.1667, 0.1667, 0.3496], ["H", 0.3333, 0.5, 0.3496], ["H", 0.5, 0.8333, 0.3496], ["H", 0.5, 0.3333, 0.3496], ["H", 0.6667, 0.6667, 0.3496], ["H", 0.8333, 0.0, 0.3496], ["H", 0.6667, 0.1667, 0.3496], ["H", 0.8333, 0.5, 0.3496], ["H", 0.0, 0.8333, 0.3496], ["H", 0.0, 0.3333, 0.3496], ["Si", 0.999, 0.4979, 0.0002], ["Si", 0.1574, 0.8334, 0.9988], ["Si", 0.9995, 0.0021, 0.0012], ["Si", 0.1668, 0.3296, 0.9972], ["Si", 0.3294, 0.6753, 0.9976], ["Si", 0.3344, 0.1678, 0.9991], ["Si", 0.5032, 0.5008, 0.9996], ["Si", 0.6638, 0.8356, 0.0002], ["Si", 0.4975, 0.0028, 0.0002], ["Si", 0.668, 0.3333, 0.9984], ["Si", 0.832, 0.6651, 0.001], ["Si", 0.83, 0.1641, 0.9999], ["C", 0.1631, 0.6679, 0.0135], ["C", 0.3295, 0.9997, 0.0134], ["C", 0.1683, 0.1678, 0.0137], ["C", 0.333, 0.5032, 0.0109], ["C", 0.4976, 0.8353, 0.0136], ["C", 0.5011, 0.3338, 0.0133], ["C", 0.6654, 0.6681, 0.0137], ["C", 0.8314, 0.9999, 0.0144], ["C", 0.6656, 0.1674, 0.0137], ["C", 0.8325, 0.4985, 0.014], ["C", 0.9954, 0.8339, 0.0147], ["C", 0.0005, 0.3308, 0.013], ["Si", 0.1663, 0.6671, 0.0559], ["Si", 0.3325, 1.0, 0.0559], ["Si", 0.1673, 0.1673, 0.0561], ["Si", 0.3329, 0.5007, 0.0551], ["Si", 0.4992, 0.8334, 0.0561], ["Si", 0.5002, 0.3333, 0.0559], ["Si", 0.6663, 0.6669, 0.0563], ["Si", 0.8329, 1.0, 0.0565], ["Si", 0.6665, 0.167, 0.0561], ["Si", 0.8331, 0.4995, 0.0563], ["Si", 0.9995, 0.8334, 0.0566], ["Si", 0.0005, 0.3328, 0.0558], ["C", 0.1667, 0.5, 0.0703], ["C", 0.3333, 0.8333, 0.0703], ["C", 0.1667, 1.0, 0.0703], ["C", 0.3333, 0.3333, 0.0703], ["C", 0.5, 0.6667, 0.0703], ["C", 0.5, 0.1667, 0.0703], ["C", 0.6667, 0.5, 0.0703], ["C", 0.8333, 0.8333, 0.0703], ["C", 0.6667, 1.0, 0.0703], ["C", 0.8333, 0.3333, 0.0703], ["C", 0.0, 0.6667, 0.0703], ["C", 0.0, 0.1667, 0.0703], ["Si", 0.1667, 0.5, 0.1126], ["Si", 0.3333, 0.8333, 0.1126], ["Si", 0.1667, 1.0, 0.1126], ["Si", 0.3333, 0.3333, 0.1126], ["Si", 0.5, 0.6667, 0.1126], ["Si", 0.5, 0.1667, 0.1126], ["Si", 0.6667, 0.5, 0.1126], ["Si", 0.8333, 0.8333, 0.1126], ["Si", 0.6667, 1.0, 0.1126], ["Si", 0.8333, 0.3333, 0.1126], ["Si", 0.0, 0.6667, 0.1126], ["Si", 0.0, 0.1667, 0.1126], ["C", 0.1667, 0.6667, 0.1267], ["C", 0.3333, 0.0, 0.1267], ["C", 0.1667, 0.1667, 0.1267], ["C", 0.3333, 0.5, 0.1267], ["C", 0.5, 0.8333, 0.1267], ["C", 0.5, 0.3333, 0.1267], ["C", 0.6667, 0.6667, 0.1267], ["C", 0.8333, 0.0, 0.1267], ["C", 0.6667, 0.1667, 0.1267], ["C", 0.8333, 0.5, 0.1267], ["C", 0.0, 0.8333, 0.1267], ["C", 0.0, 0.3333, 0.1267], ["Si", 0.1667, 0.6667, 0.169], ["Si", 0.3333, 0.0, 0.169], ["Si", 0.1667, 0.1667, 0.169], ["Si", 0.3333, 0.5, 0.169], ["Si", 0.5, 0.8333, 0.169], ["Si", 0.5, 0.3333, 0.169], ["Si", 0.6667, 0.6667, 0.169], ["Si", 0.8333, 0.0, 0.169], ["Si", 0.6667, 0.1667, 0.169], ["Si", 0.8333, 0.5, 0.169], ["Si", 0.0, 0.8333, 0.169], ["Si", 0.0, 0.3333, 0.169], ["C", 1.0, 0.5, 0.1829], ["C", 0.1667, 0.8333, 0.1829], ["C", 0.0, 0.0, 0.1829], ["C", 0.1667, 0.3333, 0.1829], ["C", 0.3333, 0.6667, 0.1829], ["C", 0.3333, 0.1667, 0.1829], ["C", 0.5, 0.5, 0.1829], ["C", 0.6667, 0.8333, 0.1829], ["C", 0.5, 1.0, 0.1829], ["C", 0.6667, 0.3333, 0.1829], ["C", 0.8333, 0.6667, 0.1829], ["C", 0.8333, 0.1667, 0.1829], ["Si", 1.0, 0.5, 0.2253], ["Si", 0.1667, 0.8333, 0.2253], ["Si", 0.0, 0.0, 0.2253], ["Si", 0.1667, 0.3333, 0.2253], ["Si", 0.3333, 0.6667, 0.2253], ["Si", 0.3333, 0.1667, 0.2253], ["Si", 0.5, 0.5, 0.2253], ["Si", 0.6667, 0.8333, 0.2253], ["Si", 0.5, 1.0, 0.2253], ["Si", 0.6667, 0.3333, 0.2253], ["Si", 0.8333, 0.6667, 0.2253], ["Si", 0.8333, 0.1667, 0.2253], ["C", 0.1667, 0.6667, 0.2394], ["C", 0.3333, 0.0, 0.2394], ["C", 0.1667, 0.1667, 0.2394], ["C", 0.3333, 0.5, 0.2394], ["C", 0.5, 0.8333, 0.2394], ["C", 0.5, 0.3333, 0.2394], ["C", 0.6667, 0.6667, 0.2394], ["C", 0.8333, 0.0, 0.2394], ["C", 0.6667, 0.1667, 0.2394], ["C", 0.8333, 0.5, 0.2394], ["C", 0.0, 0.8333, 0.2394], ["C", 0.0, 0.3333, 0.2394], ["H", 0.1667, 0.6667, 0.2633], ["H", 0.3333, 0.0, 0.2633], ["H", 0.1667, 0.1667, 0.2633], ["H", 0.3333, 0.5, 0.2633], ["H", 0.5, 0.8333, 0.2633], ["H", 0.5, 0.3333, 0.2633], ["H", 0.6667, 0.6667, 0.2633], ["H", 0.8333, 0.0, 0.2633], ["H", 0.6667, 0.1667, 0.2633], ["H", 0.8333, 0.5, 0.2633], ["H", 0.0, 0.8333, 0.2633], ["H", 0.0, 0.3333, 0.2633], ["Sm", 0.3512, 0.5242, 0.9393], ["O", 0.2319, 0.873, 0.8417], ["O", 0.899, 0.6928, 0.7728], ["O", 0.1828, 0.3636, 0.7829], ["Sm", 0.3947, 0.0823, 0.7436], ["O", 0.0089, 0.9675, 0.906], ["Sm", 0.5584, 0.3753, 0.9279], ["O", 0.8288, 0.6607, 0.6502], ["O", 0.8205, 0.1544, 0.9631], ["Sm", 0.0444, 0.8681, 0.867], ["N", 0.0031, 0.5581, 0.8347], ["O", 0.5008, 0.0001, 0.6504], ["O", 0.6656, 0.3343, 0.649], ["O", 0.6259, 0.5074, 0.7057], ["N", 0.7635, 0.5561, 0.9004], ["O", 0.1801, 0.6275, 0.7736], ["Zr", 0.3843, 0.5094, 0.8083], ["Sm", 0.3229, 0.5078, 0.6784], ["O", 0.5805, 0.2372, 0.7707], ["Sm", 0.7688, 0.1036, 0.7583], ["O", 0.4608, 0.951, 0.9012], ["O", 0.9121, 0.2447, 0.8412], ["O", 0.5011, 0.9473, 0.7349], ["O", 0.5284, 0.7223, 0.7004], ["Sm", 0.9795, 0.8897, 0.7472], ["O", 0.3447, 0.2845, 0.8242], ["O", 0.6073, 0.2457, 0.8513], ["O", 0.3357, 0.2072, 0.707], ["Sm", 0.8975, 0.0684, 0.8721], ["Zr", 0.1732, 0.1379, 0.9325], ["Zr", 0.5167, 0.3197, 0.6813], ["N", 0.3404, 0.1932, 0.8975], ["O", 0.5136, 0.5008, 0.962], ["O", 0.6695, 0.333, 0.9618], ["N", 0.1923, 0.9917, 0.7732], ["O", 0.9905, 0.5065, 0.6514], ["Sm", 0.1883, 0.6473, 0.8663], ["Sm", 0.8231, 0.317, 0.6828], ["O", 0.8316, 0.1691, 0.6486], ["Sm", 0.4106, 0.0636, 0.8689], ["O", 0.3354, 0.6761, 0.6499], ["Sm", 0.1854, 0.0288, 0.6777], ["Sm", 0.1256, 0.1321, 0.7994], ["O", 0.3555, 0.1814, 0.6481], ["O", 0.8286, 0.6605, 0.9643], ["O", 0.099, 0.0948, 0.849], ["Sm", 0.11, 0.7544, 0.7974], ["O", 0.8379, 0.8231, 0.8462], ["Sm", 0.7223, 0.4518, 0.7469], ["Sm", 0.6528, 0.6561, 0.8756], ["N", 0.171, 0.3178, 0.9578], ["Sm", 0.8691, 0.0363, 0.6802], ["N", 0.8955, 0.8407, 0.6988], ["Sm", 0.832, 0.8306, 0.9379], ["Sm", 0.7268, 0.7373, 0.7995], ["Sm", 0.9705, 0.6266, 0.9313], ["Zr", 0.2736, 0.3105, 0.869], ["Sm", 0.4088, 0.8529, 0.686], ["O", 0.4928, 0.0047, 0.9631], ["O", 0.3377, 0.1738, 0.9618], ["O", 0.108, 0.2517, 0.8993], ["O", 0.1723, 0.3357, 0.6503], ["O", 0.6669, 0.8457, 0.9631], ["O", 0.8046, 0.1845, 0.9], ["O", 0.0178, 0.0235, 0.648], ["N", 0.5041, 0.7078, 0.7902], ["N", 0.3278, 0.6969, 0.9586], ["Sm", 0.6521, 0.0062, 0.9298], ["O", 0.2415, 0.5814, 0.7132], ["O", 0.509, 0.5019, 0.6515], ["Zr", 0.0398, 0.405, 0.8141], ["O", 0.5736, 0.5492, 0.8334], ["O", 0.6184, 0.2531, 0.708], ["O", 0.0008, 0.0082, 0.9641], ["O", 0.7151, 0.8716, 0.9002], ["Zr", 0.3097, 0.8587, 0.9382], ["Sm", 0.5631, 0.3419, 0.812], ["N", 0.8962, 0.2002, 0.7156], ["O", 0.9201, 0.5049, 0.7153], ["O", 0.6016, 0.5058, 0.7776], ["O", 0.225, 0.8823, 0.7056], ["N", 0.1393, 0.833, 0.9608], ["O", 0.1661, 0.8424, 0.6488], ["O", 0.1552, 0.7864, 0.9008], ["O", 0.9945, 0.4875, 0.9634], ["Sm", 0.8304, 0.376, 0.8702], ["O", 0.028, 0.4915, 0.8999], ["Zr", 0.6933, 0.6955, 0.6825], ["Sm", 0.0102, 0.6848, 0.6829], ["Sm", 0.9821, 0.3172, 0.9332], ["N", 0.881, 0.9848, 0.7758], ["O", 0.4323, 0.4921, 0.8964], ["O", 0.8946, 0.3314, 0.7767], ["Sm", 0.0582, 0.4293, 0.7415], ["Sm", 0.4014, 0.7229, 0.7503], ["O", 0.6923, 0.844, 0.6501], ["N", 0.2418, 0.4833, 0.8422]]}, "structure_after_r2scan": {"lattice_angstrom": [[9.228, 5.328, 0.0], [-9.228, 5.328, 0.0], [0.0, 0.0, 44.708]], "sites_fractional": [["Si", 0.0005, 0.5007, 0.6139], ["Si", 0.1701, 0.8361, 0.6124], ["Si", 0.0004, 0.0025, 0.6113], ["Si", 0.1655, 0.3305, 0.6136], ["Si", 0.3349, 0.668, 0.6128], ["Si", 0.3381, 0.1693, 0.6107], ["Si", 0.5026, 0.5002, 0.6127], ["Si", 0.6688, 0.8339, 0.6125], ["Si", 0.5034, 0.0023, 0.6136], ["Si", 0.6681, 0.3339, 0.6114], ["Si", 0.834, 0.6647, 0.6128], ["Si", 0.8339, 0.1675, 0.6113], ["C", 0.1676, 0.6672, 0.5994], ["C", 0.3364, 0.0013, 0.5985], ["C", 0.1692, 0.1675, 0.5982], ["C", 0.3345, 0.4997, 0.5998], ["C", 0.5018, 0.8344, 0.5992], ["C", 0.5029, 0.3362, 0.5979], ["C", 0.668, 0.6666, 0.599], ["C", 0.8332, 0.0004, 0.598], ["C", 0.6673, 0.1674, 0.5982], ["C", 0.8353, 0.5002, 0.5986], ["C", 0.0007, 0.8335, 0.5992], ["C", 0.0018, 0.3351, 0.5991], ["Si", 0.1665, 0.6664, 0.5569], ["Si", 0.3339, 0.9999, 0.5565], ["Si", 0.167, 0.167, 0.5563], ["Si", 0.3335, 0.4997, 0.557], ["Si", 0.5003, 0.8336, 0.5569], ["Si", 0.5006, 0.3342, 0.5561], ["Si", 0.6667, 0.6664, 0.5567], ["Si", 0.8329, 0.9998, 0.5562], ["Si", 0.6664, 0.1665, 0.5564], ["Si", 0.8339, 0.5, 0.5566], ["Si", 1.0, 0.8331, 0.5567], ["Si", 0.0005, 0.3341, 0.5568], ["C", 0.1667, 0.5, 0.5427], ["C", 0.3333, 0.8333, 0.5427], ["C", 0.1667, 1.0, 0.5427], ["C", 0.3333, 0.3333, 0.5427], ["C", 0.5, 0.6667, 0.5427], ["C", 0.5, 0.1667, 0.5427], ["C", 0.6667, 0.5, 0.5427], ["C", 0.8333, 0.8333, 0.5427], ["C", 0.6667, 1.0, 0.5427], ["C", 0.8333, 0.3333, 0.5427], ["C", 0.0, 0.6667, 0.5427], ["C", 0.0, 0.1667, 0.5427], ["Si", 0.1667, 0.5, 0.5003], ["Si", 0.3333, 0.8333, 0.5003], ["Si", 0.1667, 1.0, 0.5003], ["Si", 0.3333, 0.3333, 0.5003], ["Si", 0.5, 0.6667, 0.5003], ["Si", 0.5, 0.1667, 0.5003], ["Si", 0.6667, 0.5, 0.5003], ["Si", 0.8333, 0.8333, 0.5003], ["Si", 0.6667, 1.0, 0.5003], ["Si", 0.8333, 0.3333, 0.5003], ["Si", 0.0, 0.6667, 0.5003], ["Si", 0.0, 0.1667, 0.5003], ["C", 0.1667, 0.6667, 0.4862], ["C", 0.3333, 0.0, 0.4862], ["C", 0.1667, 0.1667, 0.4862], ["C", 0.3333, 0.5, 0.4862], ["C", 0.5, 0.8333, 0.4862], ["C", 0.5, 0.3333, 0.4862], ["C", 0.6667, 0.6667, 0.4862], ["C", 0.8333, 0.0, 0.4862], ["C", 0.6667, 0.1667, 0.4862], ["C", 0.8333, 0.5, 0.4862], ["C", 0.0, 0.8333, 0.4862], ["C", 0.0, 0.3333, 0.4862], ["Si", 0.1667, 0.6667, 0.444], ["Si", 0.3333, 0.0, 0.444], ["Si", 0.1667, 0.1667, 0.444], ["Si", 0.3333, 0.5, 0.444], ["Si", 0.5, 0.8333, 0.444], ["Si", 0.5, 0.3333, 0.444], ["Si", 0.6667, 0.6667, 0.444], ["Si", 0.8333, 0.0, 0.444], ["Si", 0.6667, 0.1667, 0.444], ["Si", 0.8333, 0.5, 0.444], ["Si", 0.0, 0.8333, 0.444], ["Si", 0.0, 0.3333, 0.444], ["C", 1.0, 0.5, 0.43], ["C", 0.1667, 0.8333, 0.43], ["C", 0.0, 0.0, 0.43], ["C", 0.1667, 0.3333, 0.43], ["C", 0.3333, 0.6667, 0.43], ["C", 0.3333, 0.1667, 0.43], ["C", 0.5, 0.5, 0.43], ["C", 0.6667, 0.8333, 0.43], ["C", 0.5, 1.0, 0.43], ["C", 0.6667, 0.3333, 0.43], ["C", 0.8333, 0.6667, 0.43], ["C", 0.8333, 0.1667, 0.43], ["Si", 1.0, 0.5, 0.3877], ["Si", 0.1667, 0.8333, 0.3877], ["Si", 0.0, 0.0, 0.3877], ["Si", 0.1667, 0.3333, 0.3877], ["Si", 0.3333, 0.6667, 0.3877], ["Si", 0.3333, 0.1667, 0.3877], ["Si", 0.5, 0.5, 0.3877], ["Si", 0.6667, 0.8333, 0.3877], ["Si", 0.5, 1.0, 0.3877], ["Si", 0.6667, 0.3333, 0.3877], ["Si", 0.8333, 0.6667, 0.3877], ["Si", 0.8333, 0.1667, 0.3877], ["C", 0.1667, 0.6667, 0.3736], ["C", 0.3333, 0.0, 0.3736], ["C", 0.1667, 0.1667, 0.3736], ["C", 0.3333, 0.5, 0.3736], ["C", 0.5, 0.8333, 0.3736], ["C", 0.5, 0.3333, 0.3736], ["C", 0.6667, 0.6667, 0.3736], ["C", 0.8333, 0.0, 0.3736], ["C", 0.6667, 0.1667, 0.3736], ["C", 0.8333, 0.5, 0.3736], ["C", 0.0, 0.8333, 0.3736], ["C", 0.0, 0.3333, 0.3736], ["H", 0.1667, 0.6667, 0.3496], ["H", 0.3333, 0.0, 0.3496], ["H", 0.1667, 0.1667, 0.3496], ["H", 0.3333, 0.5, 0.3496], ["H", 0.5, 0.8333, 0.3496], ["H", 0.5, 0.3333, 0.3496], ["H", 0.6667, 0.6667, 0.3496], ["H", 0.8333, 0.0, 0.3496], ["H", 0.6667, 0.1667, 0.3496], ["H", 0.8333, 0.5, 0.3496], ["H", 0.0, 0.8333, 0.3496], ["H", 0.0, 0.3333, 0.3496], ["Si", 0.999, 0.4956, 0.0017], ["Si", 0.1573, 0.8338, 0.9993], ["Si", 0.9977, 0.0004, 0.0019], ["Si", 0.167, 0.3265, 0.9982], ["Si", 0.3288, 0.6751, 0.9984], ["Si", 0.3346, 0.1667, 0.9999], ["Si", 0.5033, 0.5, 0.9999], ["Si", 0.6629, 0.8331, 0.0014], ["Si", 0.497, 0.002, 0.001], ["Si", 0.669, 0.3313, 0.9995], ["Si", 0.8311, 0.6608, 0.0024], ["Si", 0.8279, 0.161, 0.0013], ["C", 0.1625, 0.6675, 0.0141], ["C", 0.3295, 0.9988, 0.0141], ["C", 0.1678, 0.165, 0.0145], ["C", 0.3329, 0.5024, 0.0112], ["C", 0.4973, 0.8346, 0.0142], ["C", 0.5013, 0.3333, 0.0136], ["C", 0.6651, 0.6661, 0.0145], ["C", 0.8305, 0.9977, 0.0152], ["C", 0.6643, 0.1654, 0.0147], ["C", 0.8327, 0.4958, 0.0152], ["C", 0.9944, 0.8323, 0.0151], ["C", 0.9999, 0.3281, 0.0138], ["Si", 0.1663, 0.6673, 0.0561], ["Si", 0.3323, 0.9997, 0.0562], ["Si", 0.1671, 0.1666, 0.0564], ["Si", 0.333, 0.5007, 0.0552], ["Si", 0.4991, 0.8334, 0.0563], ["Si", 0.5003, 0.3332, 0.056], ["Si", 0.6662, 0.6665, 0.0566], ["Si", 0.8328, 0.9995, 0.0569], ["Si", 0.6661, 0.1666, 0.0565], ["Si", 0.833, 0.4988, 0.0568], ["Si", 0.9994, 0.8332, 0.0567], ["Si", 0.0003, 0.3321, 0.0561], ["C", 0.1667, 0.5, 0.0703], ["C", 0.3333, 0.8333, 0.0703], ["C", 0.1667, 1.0, 0.0703], ["C", 0.3333, 0.3333, 0.0703], ["C", 0.5, 0.6667, 0.0703], ["C", 0.5, 0.1667, 0.0703], ["C", 0.6667, 0.5, 0.0703], ["C", 0.8333, 0.8333, 0.0703], ["C", 0.6667, 1.0, 0.0703], ["C", 0.8333, 0.3333, 0.0703], ["C", 0.0, 0.6667, 0.0703], ["C", 0.0, 0.1667, 0.0703], ["Si", 0.1667, 0.5, 0.1126], ["Si", 0.3333, 0.8333, 0.1126], ["Si", 0.1667, 1.0, 0.1126], ["Si", 0.3333, 0.3333, 0.1126], ["Si", 0.5, 0.6667, 0.1126], ["Si", 0.5, 0.1667, 0.1126], ["Si", 0.6667, 0.5, 0.1126], ["Si", 0.8333, 0.8333, 0.1126], ["Si", 0.6667, 1.0, 0.1126], ["Si", 0.8333, 0.3333, 0.1126], ["Si", 0.0, 0.6667, 0.1126], ["Si", 0.0, 0.1667, 0.1126], ["C", 0.1667, 0.6667, 0.1267], ["C", 0.3333, 0.0, 0.1267], ["C", 0.1667, 0.1667, 0.1267], ["C", 0.3333, 0.5, 0.1267], ["C", 0.5, 0.8333, 0.1267], ["C", 0.5, 0.3333, 0.1267], ["C", 0.6667, 0.6667, 0.1267], ["C", 0.8333, 0.0, 0.1267], ["C", 0.6667, 0.1667, 0.1267], ["C", 0.8333, 0.5, 0.1267], ["C", 0.0, 0.8333, 0.1267], ["C", 0.0, 0.3333, 0.1267], ["Si", 0.1667, 0.6667, 0.169], ["Si", 0.3333, 0.0, 0.169], ["Si", 0.1667, 0.1667, 0.169], ["Si", 0.3333, 0.5, 0.169], ["Si", 0.5, 0.8333, 0.169], ["Si", 0.5, 0.3333, 0.169], ["Si", 0.6667, 0.6667, 0.169], ["Si", 0.8333, 0.0, 0.169], ["Si", 0.6667, 0.1667, 0.169], ["Si", 0.8333, 0.5, 0.169], ["Si", 0.0, 0.8333, 0.169], ["Si", 0.0, 0.3333, 0.169], ["C", 1.0, 0.5, 0.1829], ["C", 0.1667, 0.8333, 0.1829], ["C", 0.0, 0.0, 0.1829], ["C", 0.1667, 0.3333, 0.1829], ["C", 0.3333, 0.6667, 0.1829], ["C", 0.3333, 0.1667, 0.1829], ["C", 0.5, 0.5, 0.1829], ["C", 0.6667, 0.8333, 0.1829], ["C", 0.5, 1.0, 0.1829], ["C", 0.6667, 0.3333, 0.1829], ["C", 0.8333, 0.6667, 0.1829], ["C", 0.8333, 0.1667, 0.1829], ["Si", 1.0, 0.5, 0.2253], ["Si", 0.1667, 0.8333, 0.2253], ["Si", 0.0, 0.0, 0.2253], ["Si", 0.1667, 0.3333, 0.2253], ["Si", 0.3333, 0.6667, 0.2253], ["Si", 0.3333, 0.1667, 0.2253], ["Si", 0.5, 0.5, 0.2253], ["Si", 0.6667, 0.8333, 0.2253], ["Si", 0.5, 1.0, 0.2253], ["Si", 0.6667, 0.3333, 0.2253], ["Si", 0.8333, 0.6667, 0.2253], ["Si", 0.8333, 0.1667, 0.2253], ["C", 0.1667, 0.6667, 0.2394], ["C", 0.3333, 0.0, 0.2394], ["C", 0.1667, 0.1667, 0.2394], ["C", 0.3333, 0.5, 0.2394], ["C", 0.5, 0.8333, 0.2394], ["C", 0.5, 0.3333, 0.2394], ["C", 0.6667, 0.6667, 0.2394], ["C", 0.8333, 0.0, 0.2394], ["C", 0.6667, 0.1667, 0.2394], ["C", 0.8333, 0.5, 0.2394], ["C", 0.0, 0.8333, 0.2394], ["C", 0.0, 0.3333, 0.2394], ["H", 0.1667, 0.6667, 0.2633], ["H", 0.3333, 0.0, 0.2633], ["H", 0.1667, 0.1667, 0.2633], ["H", 0.3333, 0.5, 0.2633], ["H", 0.5, 0.8333, 0.2633], ["H", 0.5, 0.3333, 0.2633], ["H", 0.6667, 0.6667, 0.2633], ["H", 0.8333, 0.0, 0.2633], ["H", 0.6667, 0.1667, 0.2633], ["H", 0.8333, 0.5, 0.2633], ["H", 0.0, 0.8333, 0.2633], ["H", 0.0, 0.3333, 0.2633], ["Sm", 0.3447, 0.5214, 0.9389], ["O", 0.2366, 0.86, 0.841], ["O", 0.8814, 0.6776, 0.7731], ["O", 0.1933, 0.3627, 0.7814], ["Sm", 0.3898, 0.0814, 0.7426], ["O", 0.0082, 0.9541, 0.9068], ["Sm", 0.5526, 0.3608, 0.9289], ["O", 0.8284, 0.6554, 0.6495], ["O", 0.8139, 0.145, 0.965], ["Sm", 0.0395, 0.847, 0.8669], ["N", 0.0167, 0.555, 0.8362], ["O", 0.5069, 0.0045, 0.65], ["O", 0.6622, 0.3324, 0.6481], ["O", 0.6226, 0.5018, 0.7045], ["N", 0.7731, 0.5537, 0.8998], ["O", 0.1842, 0.6203, 0.7738], ["Zr", 0.3936, 0.4945, 0.8066], ["Sm", 0.3184, 0.493, 0.6794], ["O", 0.5942, 0.2226, 0.7708], ["Sm", 0.7507, 0.1034, 0.7603], ["O", 0.4509, 0.9218, 0.9002], ["O", 0.9223, 0.2388, 0.8398], ["O", 0.503, 0.9458, 0.7367], ["O", 0.5352, 0.7213, 0.7017], ["Sm", 0.9748, 0.8852, 0.747], ["O", 0.3504, 0.2662, 0.8269], ["O", 0.6151, 0.234, 0.8532], ["O", 0.3302, 0.222, 0.7062], ["Sm", 0.8931, 0.0542, 0.8716], ["Zr", 0.171, 0.1244, 0.9335], ["Zr", 0.5116, 0.3156, 0.6795], ["N", 0.3383, 0.1784, 0.8998], ["O", 0.5148, 0.5016, 0.9625], ["O", 0.6755, 0.3279, 0.9631], ["N", 0.189, 0.986, 0.7745], ["O", 0.9926, 0.5033, 0.6508], ["Sm", 0.217, 0.6487, 0.8671], ["Sm", 0.8199, 0.3144, 0.6819], ["O", 0.8304, 0.1651, 0.6477], ["Sm", 0.4077, 0.0519, 0.8685], ["O", 0.3363, 0.6677, 0.6496], ["Sm", 0.1744, 0.0324, 0.6776], ["Sm", 0.12, 0.1269, 0.8005], ["O", 0.3533, 0.1794, 0.6474], ["O", 0.8256, 0.6446, 0.9662], ["O", 0.1037, 0.082, 0.8506], ["Sm", 0.1097, 0.7458, 0.7973], ["O", 0.8329, 0.8234, 0.8462], ["Sm", 0.7146, 0.4485, 0.7465], ["Sm", 0.6473, 0.6439, 0.8756], ["N", 0.1741, 0.3102, 0.9595], ["Sm", 0.8434, 0.0189, 0.681], ["N", 0.8903, 0.8303, 0.698], ["Sm", 0.8277, 0.8158, 0.939], ["Sm", 0.727, 0.7425, 0.8002], ["Sm", 0.9773, 0.623, 0.9322], ["Zr", 0.2705, 0.2963, 0.8694], ["Sm", 0.4031, 0.8471, 0.6852], ["O", 0.4891, 0.0056, 0.9639], ["O", 0.3404, 0.1728, 0.9628], ["O", 0.1091, 0.2374, 0.9008], ["O", 0.1648, 0.3253, 0.65], ["O", 0.6617, 0.8364, 0.9646], ["O", 0.8037, 0.1779, 0.9002], ["O", 0.0011, 0.0148, 0.6475], ["N", 0.4966, 0.7034, 0.7949], ["N", 0.3257, 0.7007, 0.9597], ["Sm", 0.6473, 0.995, 0.9303], ["O", 0.2375, 0.5931, 0.7111], ["O", 0.5099, 0.4982, 0.6507], ["Zr", 0.0515, 0.4041, 0.8143], ["O", 0.5848, 0.5365, 0.8319], ["O", 0.6043, 0.2431, 0.7074], ["O", 0.9959, 0.0067, 0.965], ["O", 0.7079, 0.8577, 0.9008], ["Zr", 0.3096, 0.8607, 0.9389], ["Sm", 0.5701, 0.3267, 0.8128], ["N", 0.8864, 0.1913, 0.7171], ["O", 0.9175, 0.4993, 0.7166], ["O", 0.5549, 0.4748, 0.7756], ["O", 0.2242, 0.8902, 0.7074], ["N", 0.1401, 0.8409, 0.9612], ["O", 0.1764, 0.8447, 0.6492], ["O", 0.1608, 0.7841, 0.9013], ["O", 0.9988, 0.4831, 0.9653], ["Sm", 0.8417, 0.3774, 0.8707], ["O", 0.0505, 0.491, 0.9012], ["Zr", 0.6905, 0.6859, 0.6806], ["Sm", 0.0134, 0.6831, 0.6837], ["Sm", 0.9819, 0.3064, 0.9349], ["N", 0.8749, 0.9792, 0.7775], ["O", 0.427, 0.4778, 0.8958], ["O", 0.9008, 0.3357, 0.7785], ["Sm", 0.0607, 0.4182, 0.7412], ["Sm", 0.4109, 0.7173, 0.7503], ["O", 0.6771, 0.8311, 0.6493], ["N", 0.2468, 0.4613, 0.8422]]}, "definitions": "The barrier for holes is the channel's valence edge less the insulator's, and that for electrons is the insulator's conduction edge less the channel's. By our own rule, the glass's valence edge passes over one filled level for every 20 anions, which in oxides usually puts it 0.2 to 0.7 eV under the highest, and with nitrogen can put it further. Its conduction edge passes over up to as many empty levels that are spread over fewer than ten atoms.", "run_times": ["r²SCAN and HSE06 on the channel's crystal in our DFT code (8 atoms): 8 s on 16 vCPUs (Intel Xeon).", "melt, quench and vibrations of the glass with PET-MAD, 6 runs (98 atoms): 1,745 to 1,805 s each on 4 vCPUs (AMD EPYC).", "r²SCAN relaxation of the glass in our DFT code, 6 runs (98 atoms): 233 to 670 s each on 16 vCPUs (Intel Xeon).", "levels of the glass in our DFT code, once with HSE06 and twice with dielectric-dependent PBE0, 6 runs (98 atoms): 422 to 755 s each on 16 vCPUs (Intel Xeon).", "melt and quench of the insulator on the channel with PET-MAD, 10 runs (265 atoms): 437 to 1,484 s each on 16 vCPUs (AMD EPYC, Intel Xeon).", "r²SCAN relaxation of the stack in our DFT code, 10 runs (361 atoms): 215 to 833 s each on 16 vCPUs (Intel Xeon)."]}